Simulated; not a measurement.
{"formula": "Ba2MgAg6Zn", "space_group": "C2/m", "property": "optical response and colour of a metal", "method": {"name": "r²SCAN", "program": "dft", "known_error": "In our tests on 21 metals, its reflectance near 633 nm missed the measured one by 4 percentage points in the median, but by 19 to 28 in copper, TiN and AuAl₂, and in an earlier test by 38 in VN."}, "notes": ["The spectrum is that of independent particles, without local fields or spin–orbit coupling. The free electrons' damping isn't calculated, but taken as 0.1 eV. The transitions between bands are smeared by 0.1 eV, and their lifetimes, which would smooth peaks and dips, are left out.", "A reflectance is a flat surface's at normal incidence, and the colour is that of its mirror reflection in daylight. They and ε are means over polarisations. The film is free-standing and has that mean ε, and the sunlight is AM1.5G. The sphere is far smaller than the wavelength, and a value for a range is a mean over photon energy.", "r²SCAN puts the filled d bands of Ag too high, so any transitions from them begin too low, in a true metal by some tenths of an eV.", "The lowest plasmon is taken as the first energy at which ε₁ rises through zero with an ε₂ under 2, or under 5 if that zero is sharp. The strongest peak of energy loss can lie far higher."], "structure": {"cell": {"a": 13.05, "b": 5.947, "c": 8.817, "beta": 130.34}, "sites": [["Ba", "4i", 0.247, 0, 0.8065], ["Mg", "2a", 0, 0, 0], ["Ag", "4i", 0.2513, 0, 0.389], ["Ag", "8j", 0.0335, 0.2524, 0.2891], ["Zn", "2d", 0, 0.5, 0.5]], "relaxed_in": "r²SCAN", "starting_structure": "a calculated one from the Alexandria database"}, "values": {"unscreened_plasma_energy_of_free_electrons_eV": 3.45, "least_unscreened_plasma_energy_over_polarisations_eV": 3.11, "polarisation_of_plasmon_and_onset": "in the direction in which the crystal conducts best", "lowest_plasmon_eV": 7.78, "interband_onset_eV": null, "reflectance_percent": {"450 nm": 64, "550 nm": 70, "633 nm": 71, "650 nm": 70}, "permittivity_at_633_nm": {"ε1": -13, "ε2": 13}, "interband_ε2": {"0.5 eV": 77, "0.75 eV": 45, "1 eV": 41, "1.25 eV": 30, "1.5 eV": 22, "2 eV": 12, "3 eV": 3.5, "5 eV": 4.1}, "plasmonic_quality_−ε1/ε2_at_633_nm": 1.0, "colour_CIELAB": {"L*": 87, "a*": -1, "b*": 5, "C*": 5}, "sunlight_absorbed_by_an_opaque_piece_percent": 31, "daylight_through_a_10_nm_film_percent": 39, "width_of_hyperbolic_range_eV": 0.0, "absorption_of_a_small_sphere_in_water_um2_per_um3": {"400 to 700 nm": 37, "700 to 1350 nm": 4.8}, "mean_interband_ε2_from_800_to_2500_nm": 40}, "ground_state": {"method": "r²SCAN", "program": "dft", "energy_above_hull_meV_per_atom": 97, "magnetic_order": "none"}, "notes_on_the_results": {"notes": ["The free electrons' plasma energy is 3.45 eV (3.7 along b, 3.5 at 9° from c and 3.1 nearly perpendicular to the bc plane). The plasmon is given for light polarised in the direction in which the crystal conducts best. With the transitions between bands, the lowest plasmon lies at 7.78 eV, where that polarisation's ε₁ rises through zero and ε₂, with the free electrons' part, is 1.2.", "Up to 8 eV, the mean ε₂ of the transitions between bands has a local peak of 4.3 at 4.7 eV. For light polarised in the direction in which the crystal conducts best, the ε₂ of the transitions between bands is already over 1 at 0.3 eV, the lowest energy that is looked at, so no onset is given. A clear window, in which it stays under 1 just above the plasmon, is looked for only where the plasmon lies under 5 eV.", "At 633 nm, depending on the polarisation, the reflectance runs from 69 to 73%, a contrast of 4 points.", "Between 0.5 and 5 eV, a small sphere of it in water absorbs with its most prominent peak at 3.28 eV, where its cross-section for each volume is 111 μm² per μm³ and ε is −3.1 + 2.5i for the polarisation that absorbs most. The sphere's plasmon needs ε₁ near −3.5 and a small ε₂.", "From 4.03 eV to 5.36 eV, ε₁ is negative for one polarisation and positive for another, and that is the widest of several such stretches. But to count as hyperbolic it has to be larger in size than ε₂ in both, and no such range is 0.05 eV wide. Within that stretch it comes nearest at 4.76 eV, where ε is −0.92 + 4.2i along b and 0.91 + 4.1i along c."]}, "run_times": {"this_property": ["r²SCAN single point with independent-particle optics (10 atoms, 256 k-points, 128-point k-mesh for the optics, 161 bands, k·p interpolation between the k-points): 67 s on 16 vCPUs (Intel Xeon)."]}}